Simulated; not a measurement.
{"material": "amorphous Si₅₄Al₄₆ oxynitride with 41% N", "nominal_atomic_percent": {"Al": 18.63, "N": 24.39, "O": 35.1, "Si": 21.87}, "how_its_cells_were_made": "The learned potential PET-MAD-S 1.6 cooled 6 melts of about 100 atoms (starting temperature 3700 to 4100 K) at 81 to 91 K/ps, with its pressure corrected to DFT's, to 45% of their starting temperature, and then to 300 K in a few ps. VASP, in r²SCAN+rVV10 without spin, then relaxed each glass's atoms and volume at 0 K. Springs kept the hot anions from pairing. So fast a quench leaves more disorder than a real glass has, and the composition may really crystallise or unmix.", "cell": "Number 6 of 6. One cell's values scatter about the glass's.", "atoms_in_the_cell": {"Al": 19, "N": 23, "O": 36, "Si": 21}, "structure": {"method": "A learned potential's quench, last relaxed in r²SCAN+rVV10 by our DFT code.", "cubic_cell_side_angstrom": 10.284, "positions_angstrom": {"Al": [[4.3, 5.91, 2.39], [1.03, 7.91, 8.47], [10.01, 0.89, 4.32], [8.11, 8.51, 9.19], [6.18, 5.92, 0.05], [6.35, 4.74, 7.21], [9.05, 0.65, 0.83], [9.17, 6.38, 0.36], [6.23, 0.52, 0.05], [4.77, 10.13, 5.63], [3.28, 0.14, 9.53], [3.01, 3.38, 1.44], [5.22, 3.17, 9.41], [9.74, 6.99, 3.57], [7.4, 5.29, 2.88], [1.61, 5.99, 0.45], [2.35, 1.77, 4.33], [7.84, 3.39, 9.36], [0.44, 3.33, 9.53]], "N": [[7.03, 6.32, 6.75], [8.58, 4.91, 4.48], [3.81, 0.07, 3.91], [5.58, 8.47, 5.55], [0.43, 10.19, 0.81], [2.52, 5.18, 1.79], [5.78, 1.02, 1.84], [3.7, 4.89, 3.92], [6.32, 4.59, 9.0], [1.68, 3.75, 8.15], [2.9, 5.52, 6.32], [2.35, 6.39, 9.05], [7.33, 8.94, 7.58], [9.22, 2.39, 0.2], [5.28, 3.9, 6.01], [3.1, 0.62, 1.09], [8.42, 0.84, 2.71], [9.62, 2.48, 5.23], [2.37, 8.31, 5.22], [4.37, 7.62, 3.16], [6.16, 0.89, 6.21], [9.73, 8.79, 3.01], [1.07, 6.24, 4.11]], "O": [[8.22, 4.69, 0.38], [7.84, 9.94, 0.0], [8.76, 6.28, 2.2], [2.93, 2.71, 5.88], [5.98, 5.53, 1.82], [4.25, 2.63, 8.12], [1.06, 1.29, 3.02], [8.9, 7.44, 5.07], [6.89, 8.8, 3.2], [7.51, 7.1, 10.1], [2.17, 1.23, 8.57], [6.63, 2.09, 9.6], [3.44, 2.37, 2.93], [7.45, 3.32, 2.22], [6.37, 2.37, 4.14], [8.69, 1.0, 7.29], [0.88, 6.55, 7.02], [4.97, 10.12, 9.45], [8.5, 10.09, 5.05], [3.39, 10.27, 6.68], [9.88, 3.74, 2.56], [4.39, 3.56, 0.53], [7.45, 3.23, 6.62], [1.25, 0.56, 5.3], [1.51, 2.64, 0.72], [0.58, 7.3, 1.09], [6.64, 6.4, 4.14], [4.87, 7.47, 7.99], [1.31, 3.71, 4.16], [0.93, 9.2, 7.34], [4.59, 6.83, 0.18], [9.3, 3.39, 8.15], [2.72, 8.73, 9.3], [9.72, 7.71, 9.24], [0.24, 5.05, 10.19], [2.08, 8.75, 2.49]], "Si": [[3.15, 8.7, 3.68], [5.81, 7.85, 4.01], [1.97, 5.35, 7.73], [0.63, 8.8, 1.8], [9.87, 3.83, 4.22], [3.78, 7.44, 9.2], [8.29, 9.53, 3.45], [1.82, 6.73, 5.58], [4.17, 0.91, 2.38], [8.95, 2.53, 6.79], [7.59, 0.0, 6.57], [6.96, 1.81, 2.76], [6.19, 2.51, 5.74], [1.5, 1.09, 1.4], [8.86, 3.52, 1.36], [2.08, 5.04, 3.46], [1.96, 9.66, 6.23], [6.18, 7.8, 7.0], [2.73, 2.47, 7.69], [7.9, 6.23, 5.33], [3.77, 4.3, 5.48]]}}, "density": {"method": "The volume that VASP's r²SCAN+rVV10 gave after the learned potential's quench.", "known_error": "It was 4% from the measured density (root mean square) in 45 oxide glasses and dense films.", "g_per_cm3": 3.05}, "thermal_conductivity": {"method": "Calculated by the harmonic theory of Allen and Feldman, in r²SCAN+rVV10 without spin, by our plane-wave PAW DFT code. That relaxed the cell's atoms again at its volume, to 0.003 eV/Å, and found its force constants by perturbation theory, at 500 eV and Γ. They were interpolated to 4×4×4 wavevectors, with the long-ranged forces of the Born charges. A mode's diffusivity sums its couplings to the others by the heat flux, and we gave that sum's delta function a Gaussian's standard deviation of 1.6 meV, which is four spacings of the lower half of the modes. The modes have Bose–Einstein statistics, and the structure is frozen at every temperature. Anharmonicity, the long free paths of sound waves, any electrons' heat and a film's interfaces are left out.", "known_error": "It usually reads low, and it failed its check on films. For about 55 bulk oxide glasses at room temperature, it gave a median 0.8 of the measured value, and 0.65 to 1.1 for eight in ten. About a quarter of those were measured as diffusivities, which we multiplied by our own heat capacities. For 19 oxide and nitride films the median was 0.8 too, but that range was 0.5 to 1.6, and it predicted the changes between one laboratory's films no better than assuming none. In–Zn and In–Ga–Zn oxides read 0.45 to 0.75, and no oxide of Hf or Zr could be checked. Other temperatures are nearly unchecked, and the cold values can be much lower still, as Si₃N₄'s was at 100 K.", "cautions": ["Some of these results are doubtful; see the notes after them."], "at_300_k_w_per_m_k": 1.38, "along_x_y_and_z_at_300_k_w_per_m_k": [1.37, 1.46, 1.32], "by_temperature_w_per_m_k": {"100 K": 0.537, "150 K": 0.847, "200 K": 1.08, "250 K": 1.26, "300 K": 1.38, "400 K": 1.55, "500 K": 1.65, "600 K": 1.72}, "notes_on_the_results": {"cautions": ["In this cell, halving or doubling the Gaussian changes the value at 100 K by 18%."]}}, "dielectric_response": {"method": "Perturbation theory in r²SCAN+rVV10 by our DFT code, on a shifted 2×2×2 mesh, with the ions' part from the harmonic modes at Γ. One soft mode can dominate that part in a cell.", "known_error": "These weren't themselves checked against measurements. In 356 oxide cells both constants were a median 2% above those of a method in VASP, whose static constant erred by about 25% against measured oxides. That one was 1.6 to 1.8 times too high for five of nine films with much La or Zr, and only 0.4 to 0.6 of the four highest measured constants, those of Nb₂O₅, SrTa₂O₆, LaLuO₃ and a bismuth borate.", "electronic_dielectric_constant": 3.24, "static_dielectric_constant": 25.8, "mean_born_charges_e": {"Al": 2.85, "N": -2.22, "O": -1.93, "Si": 3.17}}, "run_times": ["r²SCAN+rVV10 relaxation, perturbation theory with a field and Allen–Feldman sums in our DFT code (99 atoms): 365 s on 16 vCPUs (AMD EPYC)."]}